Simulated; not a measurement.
{"formula": "MgNbCoIr", "space_group": "F-43m", "property": "magnetic ground state among collinear orders", "method": {"name": "r²SCAN", "program": "dft", "known_error": "On metals of V to Ni other than oxides and halides in our tests, it told rightly whether a magnet has a net moment or is an antiferromagnet in 82 of 96, made strong magnets' net moments 14% too large on average, and gave moments to 13 of 22 that have no magnetic order. Its competing phases and elements may have used any of our builds. Put on one zero, their energies agreed within 0.13 meV per atom in nine of ten, but about one magnetic run in fifty ended in another state."}, "notes": ["The moments are spins alone, and a site's is that within a sphere whose radius is about 0.4 of its atom's shortest bond.", "The values with spin–orbit coupling rest on a further run, with no atom moved and the spins started along c. All the others leave it out.", "Plain r²SCAN's moments in the antiferromagnetic metals that we tested were about right where the measured ones are large, but 1 to 2 μB too high where those are about 2 μB or less. Plain r²SCAN also gives moments, small or large, to many metals that have no magnetic order."], "caution": "Some of these results are doubtful; see the notes after them.", "structure": {"cell": {"a": 6.195}, "sites": [["Mg", "4a", 0, 0, 0], ["Nb", "4b", 0.5, 0.5, 0.5], ["Co", "4c", 0.25, 0.25, 0.25], ["Ir", "4d", 0.75, 0.75, 0.75]], "relaxed_in": "r²SCAN", "starting_structure": "a calculated one from the Alexandria database"}, "values": {"magnetic_order": "antiferromagnetic", "kind_of_order_is_decided_in_this_method": true, "net_moment_μB_per_formula_unit": 0.0, "site_moments_μB": {"Co": [1.58, -1.58], "Ir": [0.1, -0.1]}, "with_spin_orbit": {"sizes_of_spin_moments_μB": {"Co": 1.58}}, "without_it_on_the_same_k_points": {"sizes_of_spin_moments_μB": {"Co": 1.58}}, "list_of_orders": [{"order": "the ground state's order (spins opposed in 2/3 of the Co–Co pairs at 4.38 Å and none at 6.19 Å)", "energy_meV_per_magnetic_atom": -28}, {"order": "parallel spins", "energy_meV_per_magnetic_atom": 0}, {"order": "spins opposed in 2/3 of the Co–Co pairs at 4.38 Å and 1/3 at 6.19 Å", "energy_meV_per_magnetic_atom": 33}, {"order": "spins opposed in half of the Co–Co pairs at 4.38 Å and all at 6.19 Å", "energy_meV_per_magnetic_atom": 184}]}, "ground_state": {"method": "r²SCAN", "program": "dft", "energy_above_hull_meV_per_atom": 0}, "notes_on_the_results": {"notes": ["By their coarse meshes of k-points, the list's energies can be several meV off.", "Spins are opposed in 2/3 of the Co–Co pairs at 4.38 Å and in none at 6.20 Å. The spins form alternating (100) layers, 3.1 Å apart.", "This is the lowest state found from five collinear starts. The list's distances and energies, per Co, are from rougher runs with fewer k-points, on the structure relaxed from parallel spins. With the two compared states relaxed and with the full k-points, this state lies 31 meV per Co below parallel spins. The list leaves out the state without moments, which lies at +471."]}}